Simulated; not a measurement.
{"formula": "Ca3PdAu", "space_group": "P2_1/c", "property": "orbital make-up of the electronic states", "method": {"name": "r²SCAN, with Löwdin's projections of the states", "program": "our DFT code", "known_error": "In our tests on 61 crystals, our DFT code and VASP agreed within 0.05 eV on a centre and 1 point on a share nine times in ten, but another choice of orbitals often changes a share by 10 to 60% of itself, and typically moves a centre by 0.1 eV, or by 0.3 for an early metal's d and 0.7 for a metal's p."}, "notes": ["Our DFT code projects the states on free atoms' orbitals, made orthogonal by Löwdin's method, and our own script averages over energy, so counts and shares are approximate.", "A shell's centre is the mean energy of the middle 80% of its filled states, over all its element's atoms, and its marks are the means around their 10% and 90% points. Its count includes its share of the bonds, so a formally empty shell has one too.", "Energies are from the Fermi level, and states are counted down to −12 eV. A shell may have gaps between its marks, so its centre is a mean and needn't be a level. Weight in a distant band can pull a mark far out, and the centre too.", "Densities of states are of both spins, and are converged to about 5%, except beside narrow peaks and in dips. Those at the Fermi level are averaged over about 0.1 eV, so beside a steep edge they take in its tail.", "The empty d shell of Ca is projected on for the shares, and not for the counts.", "The d shell of Ca is wide enough to take in part of the neighbours' states, so its weight at the Fermi level can be too high.", "These states are calculated without spin–orbit coupling, which would split Au 5d."], "caution": "Some of these results are doubtful; see the notes after them.", "structure": {"cell": {"a": 8.949, "b": 7.593, "c": 8.284, "beta": 103.78}, "sites": [["Ca", "4e", 0.0538, 0.0033, 0.2122], ["Ca", "4e", 0.2803, 0.6464, 0.0995], ["Ca", "4e", 0.3561, 0.1903, 0.9788], ["Pd", "4e", 0.06, 0.1736, 0.524], ["Au", "4e", 0.4163, 0.5431, 0.8]], "relaxed_in": "r²SCAN", "starting_structure": "a calculated one from the Alexandria database"}, "values": {"filled_shells": {"Pd 4d": {"electrons_per_atom": 9.7, "centre_eV": -2.97, "lower_mark_eV": -3.6, "upper_mark_eV": -2.4}, "Au 5d": {"electrons_per_atom": 9.9, "centre_eV": -4.83, "lower_mark_eV": -5.1, "upper_mark_eV": -4.5}}, "states_at_the_fermi_level_per_eV_per_atom": 0.54, "mean_states_per_eV_per_atom_in_ranges_from_the_fermi_level": {"−1.5 to 0 eV": 0.4, "−0.3 to 0 eV": 0.45, "0 to 0.3 eV": 0.63, "0 to 1.5 eV": 0.74}, "shares_at_the_fermi_level_percent": {"Ca 3d": 49, "Pd 4d": 3, "Au 5d": 1, "the rest": 47}, "states_at_the_fermi_level_per_eV_per_atom_of_its_element": {"Ca 3d": 0.45, "Pd 4d": 0.078, "Au 5d": 0.031}}, "ground_state": {"method": "r²SCAN", "program": "our DFT code", "energy_above_hull_meV_per_atom": 29, "magnetic_order": "none"}, "notes_on_the_results": {"notes": ["Within 1.5 eV of the Fermi level the density of states, per eV and atom and averaged over about 0.1 eV, is highest (0.94) at +1.45 eV. Within 1.5 eV of the Fermi level it is lowest (0.35) at −1.05 eV.", "The rest of the states lies in shells that aren't named, such as most elements' outer s, or in no orbital, as between the atoms. At the Fermi level it is so large that the named shells are a poor description. Most metals' empty p shells aren't projected on, so their neighbours' counts and shares take in part of that weight."]}, "run_times": {"this_property": ["Our DFT code, r²SCAN single point with density of states, 2 runs (20 atoms, 100 k-points, 576-point k-mesh for the density of states): 94 s to 1.8 min each on 16 vCPUs (AMD EPYC).", "Of these, the runs added for the analysis of the shells (methods run: r²SCAN) used 25 vCPU-minutes.", "Of these, the runs added for the analysis of the Fermi level (methods run: r²SCAN) used 29 vCPU-minutes.", "A calculation may also rest on runs that weren't added for it."]}}